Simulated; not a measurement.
{"formula": "Sc2Mo4In3C3", "space_group": "C2/c", "property": "relaxed structure and formation energy", "method": {"name": "r²SCAN", "program": "dft", "known_error": "On alloys and other crystals with few anions or none in our tests, it missed measured formation enthalpies by 0.05 eV per atom and volumes by 1.5% on average. Its competing phases and elements may have used any of our builds. Put on one zero, their energies agreed within 0.13 meV per atom in nine of ten, but about one magnetic run in fifty ended in another state."}, "notes": ["A learned potential took the relaxation's first steps, and DFT finished it. No distortion of lower symmetry was looked for, except any that an order of spins or orbitals brings, so the crystal may be unstable against one.", "The hull is built from a list of measured and predicted phases of these elements, in the same method. Most of those were relaxed by a learned potential and then loosely by DFT, which in a few left the potential's cell as it was.", "In our tests the cohesive energies of 22 transition metals missed by 0.4 eV per atom on average, and a compound carries its elements' errors in proportion.", "The states at the Fermi level are averaged over about 0.1 eV.", "A label such as Mo1 counts that element's sites, in the structure's order.", "Our list of phases has no other structure of this formula, so none was compared."], "values": {"formation_energy_eV_per_atom": -0.349, "energy_above_hull_meV_per_atom": 1, "cohesive_energy_eV_per_atom": 5.4, "band_gap_eV": 0.0, "states_at_fermi_level_per_eV_per_atom": 0.51, "unenhanced_sommerfeld_coefficient_mJ_per_K2_per_mol_of_atoms": 1.19, "density_g_per_cm3": 7.62, "volume_Å3_per_atom": 15.51, "magnetic_order": "none", "dimensions_of_bonding": 3, "is_polar": false, "nearest_neighbours_Å": {"Mo–C": 2.09, "Sc–C": 2.28, "In–In": 2.98}, "neighbours": {"Sc": "3 C (1 at 2.28, 1 at 2.29 and 1 at 2.31 Å), 8 Mo at 2.99 to 3.26 Å, 3 In (1 at 3.00, 1 at 3.03 and 1 at 3.04 Å) and 1 Sc at 3.20 Å", "Mo1 and Mo2": "3 C at 2.09 to 2.14 Å, 5 Mo at 2.79 to 3.25 Å, 3 In at 2.99 to 3.04 Å and 4 Sc at 2.99 to 3.26 Å", "In1 and In2": "4 In at 2.98 to 3.00 Å, 4 Mo at 2.99 to 3.04 Å and 2 Sc at 3.00 to 3.04 Å", "C1 and C2": "4 Mo at 2.09 to 2.14 Å and 2 Sc at 2.28 to 2.31 Å [CMo₄Sc₂ octahedron, angles 82 to 100°]"}, "lowest_mixture_of_other_formulas": [{"formula": "Sc4Mo2In3C3", "space_group": "C2/c", "share_of_atoms": 0.5, "formation_energy_eV_per_atom": -0.586, "structure_is_from": "OQMD"}, {"formula": "Mo2C", "space_group": "Pbcn", "share_of_atoms": 0.281, "formation_energy_eV_per_atom": -0.132, "structure_is_from": "the Materials Project"}, {"formula": "MoIn4", "space_group": "Im-3m", "share_of_atoms": 0.156, "formation_energy_eV_per_atom": -0.06, "structure_is_from": "Alexandria"}, {"formula": "MoC", "space_group": "P-6m2", "share_of_atoms": 0.062, "formation_energy_eV_per_atom": -0.159, "structure_is_from": "the Materials Project"}], "energy_above_that_mixture_meV_per_atom": 1}, "structure": {"cell": {"a": 9.556, "b": 5.557, "c": 14.4, "beta": 103.18}, "sites": [["Sc", "8f", 0.0463, 0.08, 0.9046], ["Mo", "8f", 0.1089, 0.4089, 0.0737], ["Mo", "8f", 0.2287, 0.4217, 0.4265], ["In", "4e", 0, 0.5367, 0.25], ["In", "8f", 0.1914, 0.107, 0.2524], ["C", "4c", 0.25, 0.25, 0], ["C", "8f", 0.0849, 0.2545, 0.4998]], "relaxed_in": "r²SCAN", "before_relaxation": {"source": "a calculated one from the Open Quantum Materials Database", "space_group": "C2/c", "cell": {"a": 9.568, "b": 5.558, "c": 14.532, "beta": 103.08}, "sites": [["Sc", "8f", 0.0476, 0.0805, 0.9065], ["Mo", "8f", 0.1091, 0.4092, 0.0747], ["Mo", "8f", 0.2282, 0.4213, 0.4254], ["In", "4e", 0, 0.5474, 0.25], ["In", "8f", 0.1862, 0.1021, 0.2523], ["C", "4c", 0.25, 0.25, 0], ["C", "8f", 0.0853, 0.2555, 0.4998]]}}, "notes_on_the_results": {"notes": ["Through its 3 C, Sc shares edges with 1 Sc and 2 Mo, and corners with 1 Sc (Sc–C–Sc 180°) and 8 Mo. Through its 3 C, each Mo shares edges with 1 Sc and 2 Mo, and corners with 4 Sc and 5 Mo (Mo–C–Mo 96 to 180°). That count leaves out In.", "The formation energy is relative to hcp Sc (ferromagnetic in r²SCAN, unlike the real metal; the moments lower that metal by about 40 meV per Sc atom), bcc Mo, tetragonal In and graphite.", "No lower state came from starting with parallel or opposed spins."]}, "run_times": {"relaxation_and_ground_state": ["The learned potential PET-MAD, first guess at the structure, which DFT may not use (24 atoms): 12 s on 4 vCPUs (Intel Xeon).", "r²SCAN single point (24 atoms, 24 k-points, spin-polarised): 38 s on 4 vCPUs (Intel Xeon).", "r²SCAN single point, 13 runs: from 6 s (24 atoms, 96 k-points, light settings) to 82 s (24 atoms, 90 k-points, spin-polarised, light settings) on 16 vCPUs, summing to 6.6 min.", "r²SCAN relaxation (24 atoms, 120 k-points, 7 steps): 39 s on 16 vCPUs (Intel Xeon).", "r²SCAN single point with band energies (24 atoms, 120 k-points, bands at 164 k-points): 46 s on 16 vCPUs (Intel Xeon).", "Together these used 2.2 vCPU-hours."]}}